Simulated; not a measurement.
{"formula": "CoPSe", "space_group": "Pbca", "property": "point defect", "of": {"defect": "Br on Se's site"}, "method": {"name": "r²SCAN supercell at one k-point, searched from several starting structures in PBEsol, corrected for its size, and set against HSE06's band edges", "program": "VASP 6.6.1, with our DFT code for the band edges and the permittivity, and pydefect 0.10.1 for the correction"}, "notes": ["Charges from +1 to −1 were calculated, in a supercell of 96 atoms whose images lie 11.3 Å apart. There, at one mean-value k-point, away from Γ, VASP relaxed ten defect structures with PBEsol, and then, with r²SCAN, the best at each charge that the defect held. A relaxation stops, often at its first step in the second functional, once it is predicted to gain under 4 meV more in the first or 8 meV in the second, and that gain is counted. One that runs out of steps may have up to 50 meV left. The size correction (after Kumagai and Oba) uses a static permittivity of 22 to 23 by axis.", "Br₂ is taken as no richer than at 1000 K and 1 bar, and all else is at 0 K.", "Only the nearest neighbours are listed, so longer bonds may be left out. HSE06 may make the gap of a non-magnetic compound of Co far too wide, as it does pyrite's by over 1 eV, so levels may lie nearer one edge or both than is given. The edges' error also passes into the formation energies of charged states, and of those with a shallow or localised carrier."], "caution": "Some of these results are doubtful; see the notes after them.", "structure": {"cell": {"a": 5.577, "b": 5.659, "c": 11.191}, "sites": [["Co", "8c", 0.0135, 0.1787, 0.1198], ["P", "8c", 0.1264, 0.6807, 0.5648], ["Se", "8c", 0.1184, 0.0703, 0.3237]], "relaxed_in": "r²SCAN", "starting_structure": "a calculated one from the Materials Project"}, "values": {"host_band_gap_eV": 1.47, "stable_charges": [1, 0], "further_charges_may_be_stable": true, "transition_levels": [{"charges": "+1/0", "above_valence_band_eV": 1.43, "below_conduction_band_eV": 0.04, "kind": "shallow donor"}], "formation_energy_with_fermi_level_at_valence_band_top_eV": {"+1": 1.02, "0": 2.45}, "formation_energy_with_fermi_level_in_mid_gap_eV": 1.75, "growth_for_these_energies": {"favours_the_defect": "most", "chemical_potentials_from_elements_at_0_K_eV": {"Br": -1.08, "Se": -0.42}, "in_equilibrium_with": ["Br₂ gas at 1000 K and 1 bar", "solid CoP from the Materials Project"]}}, "ground_state": {"method": "r²SCAN", "program": "our DFT code", "energy_above_hull_meV_per_atom": 0, "magnetic_order": "none"}, "notes_on_the_results": {"notes": ["Aligned by the mean electrostatic potential, HSE06's valence-band top lies 0.32 eV below r²SCAN's, and its conduction-band bottom 0.32 eV above r²SCAN's, whose gap is 0.83 eV with the supercell's settings. Unless it is said below, a deep level stays put while those edges move, so its depth changes by that edge's shift.", "The level (+1/0) is shallow: no deeper state of its electron was found by a search that began in PBEsol, and a hydrogen-like model with a calculated band mass of 1.4 free-electron masses binds it by roughly 0.039 eV.", "At a charge of +1, it has 3 Co at 2.38 to 2.46 Å and 1 P at 2.52 Å, where Se had 1 P at 2.33 Å and 3 Co at 2.37 to 2.43 Å.", "This method can miss carriers that trap themselves on low-spin Co in its oxides, so it may miss one on Co here, and a shallow level may in truth be deep. At a charge of −1 the extra electrons spread widely from each of the search's usual starting structures that settled in PBEsol, whose conduction band lies too low. So four distorted starting structures were relaxed again at a k-point where that band lies 0.17 eV higher. None gave a settled structure with those electrons localised in the gap. A DX centre isn't ruled out.", "The remaining notes are on the crystal's structure and ground state.", "At its size, the gap in r²SCAN is typically 20 to 40% too narrow, by our tests, and can be under half the real one."], "on_the_method": {"known_error": "Twenty donors' levels were 0.15 eV from measured ones on average, but the seven deeper than 0.1 eV were 0.4 off and the worst 1.4; formation energies were 0.5 eV off for Schottky and Frenkel pairs, nearly all in halides, and a like calculation of neutral oxygen vacancies was 0.8 eV off."}}, "run_times": {"this_property": ["Our DFT code, r²SCAN single point (24 atoms, 24 k-points): 16 s on 4 vCPUs (Intel Xeon).", "Our DFT code, HSE06 single point with band energies (24 atoms, 75 k-points, bands at 6 k-points): 9.3 min on 32 vCPUs (Intel Xeon).", "Our DFT code, r²SCAN single point with band energies (24 atoms, 64 k-points, bands at 4 k-points): 47 s on 4 vCPUs (Intel Xeon).", "Our DFT code, r²SCAN DFPT Γ-point phonons, permittivity and Born charges with their ground state (24 atoms, 64 k-points, further k-points of its own for the field's response): 4.0 min on 16 vCPUs (Intel Xeon).", "pydefect, finite-size charge corrections, 9 runs: 2 s each on 4 vCPUs, summing to 18 s.", "Its runs, timed or not, include those on the perfect crystal, and any on an element, but not those behind its hull of competing phases."]}}